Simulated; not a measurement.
{"step": "CH3CHCH* → CH2CHCH* + H*", "face": "NiAl(110)", "about": "Part of a network of reactions for the thermal atomic layer deposition of NiAl on itself. The slab was cut from the crystal at rev-vdW-DF2's lattice (a = 2.881 Å), and is 6.2 Å thick, with its lowest 50% of atoms held and Al and Ni outermost. In rev-vdW-DF2 it had the lowest surface energy of 8 endings of 5 low-index faces that aren't polar, each in its smallest cell, at chemical potentials midway between those of the film's equilibria with its two neighbouring solids. In rev-vdW-DF2's tests of this slab with Cl, CO and an adatom, a finer k-mesh than the energies' moved an energy of adsorption by up to 0.02 eV (1.2%), a wider cell (where the site was the same) by 0.01 eV (1.1%), and more held layers by 0.04 eV (2.9%), where the percentages are of those energies' mean size.", "method": "Plane-wave PAW DFT in our DFT code. rev-vdW-DF2 made the structures and vibrations, from starts that learned potentials proposed, and r²SCAN+rVV10, optB88-vdW and RPBE are single points on those structures. optB88-vdW is close kin to rev-vdW-DF2, so their agreement shows little, and RPBE has no dispersion, so it binds large fragments too weakly. A star marks what is adsorbed. Each fragment is alone in its cell on a clean face, where a film that grows is crowded and rough. Energies are electronic, with no zero-point energy unless they say so. The slab is Al32Ni32, with its lowest 32 atoms held, in a cell of 0.94 nm² by 22.5 Å, with a dipole correction. Its k-mesh is 2×2 shifted for structures and 3×3 for energies, which are extrapolated from a Gaussian smearing of 0.2 eV. Each energy had a search for lower electronic states. rev-vdW-DF2's also tested for a magnet, and the other methods have spin only where it found one. Wavenumbers are with the slab held still, so by the reduced mass the stretch of a bond to one of its atoms is too low, by up to about half where that atom is much the lighter. Reactants and products are each at their lowest found, and apart, from runs that aren't among those timed here. Atoms count as bonded within 1.22 times the sum of their covalent radii plus 0.1 Å, and hollows of different stacking aren't told apart.", "search": "The learned potential PET-MAD began 18 scans and 40 guesses with the bonds half made, and refined the lowest, which it also tried at 24 other places. Another learned potential climbed from 32 copies of the lowest tops. DFT tried 4 of the lowest paths, and a lower one may exist. Moves between sites and conformers are taken to be faster than the step. One calculator jumped between all these structures, which is the likely cause of any warning on its trajectory's energy.", "known_errors": ["Against 15 barriers of small molecules on Ru, Rh, Ir and NiAl, derived from measurements (three are those of functionals that match molecular beams, one of them RPBE), the mean absolute error was 0.41 eV (46% of the mean size) in rev-vdW-DF2, 0.50 (55%) in r²SCAN+rVV10, 0.35 (39%) in optB88-vdW and 0.16 (18%) in RPBE. On average rev-vdW-DF2 put the 7 from the gas 0.56 eV (77%) too low, the 5 splittings on the surface 0.29 eV (31%) too low and the 3 recombinations 0.28 eV (22%) too high. In rev-vdW-DF2, 29 differences between them of over 0.2 eV (0.87 on average) were 58% off, and 86% had the right sign. So rev-vdW-DF2 missed our pass mark (0.2 eV and 25%, with differences under 50% off and 85% right in sign). RPBE met it. Trends between faces are barely tested. No measured case had a halogen, a precursor or a large ligand, or was on Mo or a silicide.", "A random 162 steps were searched again on PET-MAD alone, about three times as hard and from another seed. In rev-vdW-DF2 its top was over 0.1 eV lower (about 14% of a typical barrier) in 24, and that much higher in 11. Only 10 of the lower ones were converged saddles that lead to the products, and those were at most 0.5 eV lower.", "As a test of the program alone, VASP made r²SCAN+rVV10 single points on the same structures for 1099 steps of smaller fragments without spin. Its barriers differed from our DFT code's by a mean 0.004 eV (0.6% of their mean size), and by at most 0.03."], "outcome": "The top is a saddle that was converged on DFT's forces, with a negative curvature along its mode. DFT relaxations from its two sides gave the structures before and after it. Those could stop at 0.05 eV/Å, so either may be a shelf and no true minimum.", "top_above_the_reactants_eV": {"rev-vdW-DF2": 1.28, "r²SCAN+rVV10": 1.28, "optB88-vdW": 1.36, "RPBE": 1.43, "range": "0.15 eV, 11% of their mean size (0.08 eV without RPBE)"}, "reaction_energy_eV": {"rev-vdW-DF2": 0.26, "r²SCAN+rVV10": 0.14, "optB88-vdW": 0.33, "RPBE": 0.5, "range": "0.36 eV, 117% of their mean size (0.19 eV without RPBE)", "signs": "agree"}, "rates": {"about": "By transition-state theory, at kT/h over the highest in free energy of the top and the two sides, with no tunnelling, diffusion or count of equivalent paths. Where two fragments meet, a constant is per site, and is to be multiplied by both coverages. The adsorbate's atoms vibrate harmonically on a rigid slab, with imaginary modes and those under 50 cm⁻¹ raised to that, which understates the entropy of what is loosely bound.", "°C": [200, 300, 400], "forward": {"rev-vdW-DF2_zero_point_change_to_the_top_eV": -0.14, "rev-vdW-DF2_prefactor_over_the_top_at_300_°C_per_s": "2.7e+12", "log10_rate_constant_per_s": {"rev-vdW-DF2": [0.2, 2.3, 3.9], "r²SCAN+rVV10": [0.2, 2.3, 3.9], "optB88-vdW": [-0.6, 1.7, 3.3], "RPBE": [-1.4, 1.1, 2.8], "range": [1.6, 1.2, 1.1], "range_without_RPBE": [0.8, 0.6, 0.6]}}, "backward": {"rev-vdW-DF2_zero_point_change_to_the_top_eV": 0.01, "rev-vdW-DF2_prefactor_over_the_top_at_300_°C_per_s": "1.9e+13", "log10_rate_constant_per_s": {"rev-vdW-DF2": [2.2, 4.2, 5.6], "r²SCAN+rVV10": [0.9, 3.1, 4.7], "optB88-vdW": [2.1, 4.1, 5.5], "RPBE": [3.2, 5.0, 6.3], "range": [2.3, 1.9, 1.6], "range_without_RPBE": [1.3, 1.1, 0.9]}}}, "in_rev-vdW-DF2": {"apart": {"CH3CHCH*": "C to 1 Al and 2 Ni; C to 1 Ni", "CH2CHCH*": "C to 1 Al and 1 Ni (×2); C to 1 Ni", "H*": "H to 1 Al and 2 Ni"}, "along_the_path": {"before": {"eV_against_the_top_on_the_structures_mesh": -0.97, "parting_C5–H8_Å": 1.1, "bonded": "C to 2 Al and 1 Ni; C to 1 Ni"}, "top": {"eV_against_the_top_on_the_structures_mesh": 0.0, "parting_C5–H8_Å": 1.62, "bonded": "C to 2 Al and 1 Ni; C to 1 Ni (×2); H to 1 Ni"}, "after": {"eV_against_the_top_on_the_structures_mesh": -0.95, "parting_C5–H8_Å": 2.87, "bonded": "C to 1 Al and 1 Ni (×2); C to 1 Ni; H to 1 Al and 2 Ni"}}, "at_the_top": {"bonds_to_the_slab_Å": {"C1–Al(s)": [2.0, 2.54], "C1–Ni(s)": [2.04], "C3–Ni(s)": [2.19], "C5–Ni(s)": [2.17], "H8–Ni(s)": [1.52]}, "own_bonds_Å": {"C1–H2": 1.1, "C1–C3": 1.42, "C3–H4": 1.1, "C3–C5": 1.48, "C5–H6": 1.1, "C5–H7": 1.1}, "bader_charge_e": -1.22, "bader_charges_e": {"C1": -0.86, "H2": 0.01, "C3": -0.11, "H4": 0.03, "C5": -0.15, "H6": 0.02, "H7": 0.04, "H8": -0.2}, "work_function_eV": {"clean": 4.89, "with_it": 4.3}, "d_band_centre_of_the_bonded_atoms_when_clean_eV": -1.53, "largest_move_of_a_slab_atom_Å": 0.19, "wavenumbers_cm-1": "876i 105 136 234 314 371 425 457 533 755 770 842 943 1082 1105 1153 1209 1346 1405 1798 2922 2956 2977 3021", "structure_Å": "C1 0.00 0.00 1.50; H2 -0.20 -0.91 2.09; C3 -0.68 1.16 1.96; H4 -1.55 1.06 2.63; C5 0.04 2.45 2.08; H6 -0.53 3.18 2.68; H7 1.04 2.33 2.50; H8 0.38 3.75 1.18; Al(s) 1.41 0.29 0.11; Al(s) -0.39 -1.96 -0.07; Ni(s) -1.27 0.45 -0.03; Ni(s) 0.42 2.83 -0.03"}}, "run_times": ["a search for a fragment's poses with the learned potential PET-MAD (72 atoms): 235 s on 16 vCPUs (AMD EPYC).", "a search for a step's saddles with the learned potential PET-MAD (72 atoms): 434 s on 16 vCPUs (AMD EPYC).", "rev-vdW-DF2 search for a saddle and its ends in our DFT code, with the learned potential PET-MAD choosing the steps, 2 runs (72 atoms): 342 to 474 s each on 16 vCPUs (AMD EPYC).", "rev-vdW-DF2 relaxation of a slab in our DFT code (64 atoms): 23 s on 16 vCPUs (AMD EPYC).", "rev-vdW-DF2 single point on a slab in our DFT code, with a search for lower electronic states, 3 runs (64 to 72 atoms): 11 to 156 s each on 16 vCPUs (AMD EPYC).", "r²SCAN+rVV10 single point on a slab in our DFT code, with a search for lower electronic states, 2 runs (64 to 72 atoms): 71 to 114 s each on 16 vCPUs (AMD EPYC).", "optB88-vdW single point on a slab in our DFT code, with a search for lower electronic states, 2 runs (64 to 72 atoms): 18 to 43 s each on 16 vCPUs (AMD EPYC).", "RPBE single point on a slab in our DFT code, with a search for lower electronic states, 2 runs (64 to 72 atoms): 17 to 23 s each on 16 vCPUs (AMD EPYC).", "searches for saddles and their ends with a learned potential, and not DFT (72 atoms): 26 s on one shared H100.", "rev-vdW-DF2 force constants of an adsorbate by finite differences in our DFT code, 2 runs (72 atoms): 226 to 238 s each on 16 vCPUs (AMD EPYC)."]}